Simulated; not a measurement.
{"material": "amorphous C₆₄Si₃₆ at 2.861 g/cm³", "nominal_atomic_percent": {"C": 64.0, "Si": 36.0}, "how_its_cells_were_made": "Learned potentials (NEPs) cooled 6 melts of about 100 atoms (starting temperature 3700 to 4300 K) at 8.7 to 38 K/ps, at the stated density. Of several coolings of each, the amorphous one of lowest energy was annealed by the learned potential PET-MAD. The amorphous ones were 3 from NEP89 and 2 from the NEP fitted to PBEsol. VASP, in r²SCAN+rVV10 without spin, then relaxed each glass's atoms at 0 K. Springs hindered gas molecules from forming while it was hot. The density is an input. So fast a quench leaves far more dangling bonds than a real film has, and the composition may really crystallise or unmix.", "remarks": ["Some of these results are doubtful; see the notes after them."], "cell": "Number 5 of 5. One cell's values scatter about the glass's.", "atoms_in_the_cell": {"C": 64, "Si": 36}, "structure": {"method": "A learned potential's quench, last relaxed in r²SCAN+rVV10 by our DFT code.", "cubic_cell_side_angstrom": 10.109, "positions_angstrom": {"C": [[7.17, 5.41, 5.83], [7.92, 8.08, 8.1], [8.23, 6.75, 2.25], [0.64, 5.9, 3.57], [9.85, 2.64, 0.66], [3.69, 5.83, 4.22], [0.7, 7.86, 5.12], [5.46, 0.77, 0.74], [6.71, 3.75, 0.07], [6.45, 8.41, 8.09], [7.99, 1.07, 6.8], [0.34, 8.19, 6.51], [9.99, 10.1, 2.31], [2.58, 7.84, 9.01], [3.42, 5.04, 9.75], [6.99, 6.31, 0.14], [9.27, 1.46, 9.96], [3.63, 8.3, 2.19], [7.88, 0.86, 0.07], [6.27, 9.41, 9.18], [5.9, 7.75, 1.84], [2.32, 0.28, 7.59], [7.71, 0.01, 5.87], [4.59, 2.34, 8.22], [4.29, 0.96, 5.12], [6.78, 1.37, 0.75], [4.62, 7.65, 1.36], [8.89, 3.91, 8.14], [1.45, 4.51, 5.69], [5.11, 9.96, 9.79], [8.56, 8.88, 8.99], [10.1, 6.9, 4.42], [8.0, 3.08, 2.2], [5.06, 0.52, 6.48], [1.56, 2.9, 8.63], [8.29, 10.08, 4.62], [9.37, 7.74, 1.99], [7.03, 7.04, 1.31], [3.08, 8.14, 5.79], [9.54, 1.21, 6.95], [2.11, 0.51, 0.39], [7.08, 2.76, 1.08], [2.21, 3.36, 1.7], [5.52, 1.57, 7.45], [1.22, 6.3, 2.29], [9.49, 2.54, 2.13], [0.6, 7.4, 1.56], [9.44, 1.23, 2.79], [8.08, 9.05, 3.62], [0.86, 4.63, 4.25], [2.0, 8.32, 4.62], [1.5, 1.77, 4.39], [8.82, 1.27, 4.11], [7.35, 6.93, 5.46], [10.02, 8.92, 9.2], [9.09, 8.98, 2.55], [6.09, 7.82, 5.15], [4.52, 1.13, 1.9], [6.97, 1.78, 7.51], [7.58, 4.97, 0.37], [7.6, 9.75, 9.57], [1.97, 5.47, 6.84], [0.73, 5.54, 9.73], [0.04, 4.02, 5.48]], "Si": [[4.51, 6.98, 5.41], [1.6, 2.33, 0.3], [6.23, 9.19, 6.38], [1.92, 4.73, 8.56], [7.23, 2.28, 3.78], [8.36, 7.25, 4.02], [3.07, 10.04, 1.92], [3.43, 9.85, 6.25], [2.84, 2.08, 7.61], [4.48, 4.2, 3.73], [8.92, 4.94, 6.59], [4.04, 2.96, 1.77], [5.93, 6.72, 8.72], [2.72, 7.19, 3.29], [3.09, 2.43, 5.27], [6.15, 8.73, 3.42], [5.77, 5.08, 7.07], [0.5, 9.78, 7.5], [2.04, 7.34, 7.16], [1.07, 3.13, 3.12], [3.11, 9.7, 9.19], [6.69, 4.44, 4.31], [0.91, 7.44, 9.85], [1.63, 0.01, 3.65], [7.12, 3.42, 8.27], [10.03, 2.08, 5.35], [0.32, 0.03, 0.43], [7.77, 4.96, 2.25], [9.85, 2.35, 8.33], [4.74, 3.61, 9.75], [3.45, 4.81, 5.92], [9.32, 4.48, 9.86], [8.83, 7.23, 6.77], [1.99, 5.07, 0.99], [5.36, 0.79, 3.58], [3.98, 6.83, 9.78]]}}, "density": {"method": "It's an input.", "g_per_cm3": 2.86}, "pressure": {"method": "The static pressure at that density, in r²SCAN+rVV10 by our DFT code.", "known_error": "It was within 1.5 GPa of VASP's in 19 films. It depends on the quench, and isn't a prediction of a deposited film's stress.", "gpa": 1.6}, "thermal_conductivity": {"method": "Calculated by the harmonic theory of Allen and Feldman, in r²SCAN+rVV10 without spin, by our plane-wave PAW DFT code. That relaxed the cell's atoms again at its volume, to 0.003 eV/Å, and found its force constants by perturbation theory, at 500 eV and the k-point (¼, ¼, ¼). They were interpolated to 4×4×4 wavevectors. The long-ranged forces of the Born charges are left out in this cell, where the filled and empty levels at that k-point, which may be a defect's, lie within 0.5 eV, and the levels there are smeared by 0.05 eV. A mode's diffusivity sums its couplings to the others by the heat flux, and we gave that sum's delta function a Gaussian's standard deviation of 2 meV, which is four spacings of the lower half of the modes. The modes have Bose–Einstein statistics, and the structure is frozen at every temperature. Anharmonicity, the long free paths of sound waves, any electrons' heat and a film's interfaces are left out.", "known_error": "It failed its check, and can read far too low. For 17 films of silicon nitride, silicon and carbon at room temperature, it gave a median 0.7 of the measured value, and 0.4 to 1.0 for eight in ten. It told them apart no better than one constant does. Hydrogenated silicon came out at a third of the measured value, and a bulk diamond-like carbon at under a tenth. Three carbon films read 0.8 to 1.5 at room temperature, and 0.4 to 0.9 at 100 K.", "cautions": ["Some of these results are doubtful; see the notes after them."], "at_300_k_w_per_m_k": 1.32, "along_x_y_and_z_at_300_k_w_per_m_k": [1.28, 1.4, 1.28], "by_temperature_w_per_m_k": {"100 K": 0.511, "150 K": 0.825, "200 K": 1.05, "250 K": 1.21, "300 K": 1.32, "400 K": 1.46, "500 K": 1.53, "600 K": 1.58}, "notes_on_the_results": {"cautions": ["In this cell, halving or doubling the Gaussian changes the value at 300 K by 11%.", "In this cell, halving or doubling the Gaussian changes the value at 100 K by 24%."]}}, "notes_on_the_results": {"remarks": ["1 of the 6 melts ended with crystallites or stacked layers, and is left out."]}, "run_times": ["r²SCAN+rVV10 relaxation, perturbation theory and Allen–Feldman sums in our DFT code (100 atoms): 414 s on 16 vCPUs (AMD EPYC)."]}